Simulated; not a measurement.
{"formula": "NaC2O3N2H3", "space_group": "P2_1/m", "property": "effective masses", "method": {"name": "r²SCAN without spin–orbit coupling or phonons, as the bare bands' conductivity masses, averaged over each edge's carriers at 300 K", "program": "The DFT code and BoltzTraP2 26.3.1"}, "notes": ["A carrier's mass is the harmonic mean over directions.", "The distance to the next band is the least at one k-point, among the states within 0.1 eV of the edge.", "The remaining notes are on the crystal's structure and ground state.", "The gap in r²SCAN is typically 20 to 30% too narrow, by our tests."], "caution": "Some of these results are doubtful; see the notes after them.", "values": {"electron_mass_mₑ": 5.3, "electron_masses_by_direction_mₑ": {"along [10−1]": 2.8, "at 21° from [101]": 9.4, "along b": 9.7}, "electron_density_of_states_mass_mₑ": 7.3, "effective_density_of_conduction_states_at_300_K_per_cm3": 5e+20, "conduction_bottom_at": "Γ", "distance_to_the_next_conduction_band_eV": 0.0, "hole_mass_mₑ": 2.1, "hole_masses_by_direction_mₑ": {"at 5° from c": 1.3, "along b": 2.3, "at 5° from the normal to the bc plane": 4.3}, "hole_density_of_states_mass_mₑ": 2.2, "effective_density_of_valence_states_at_300_K_per_cm3": 8.2e+19, "valence_top_at": "Γ", "distance_to_the_next_valence_band_eV": 0.42}, "structure": {"cell": {"a": 4.983, "b": 6.316, "c": 7.29, "beta": 107.07}, "sites": [["Na", "2a", 0, 0, 0], ["C", "2e", 0.2262, 0.25, 0.44], ["C", "2e", 0.4515, 0.25, 0.6116], ["O", "2e", 0.1673, 0.25, 0.809], ["O", "2e", 0.5348, 0.25, 0.2719], ["O", "2e", 0.6276, 0.25, 0.935], ["N", "2e", 0.2541, 0.25, 0.2685], ["N", "2e", 0.4093, 0.25, 0.7826], ["H", "2e", 0.011, 0.25, 0.4447], ["H", "2e", 0.5339, 0.25, 0.1355], ["H", "2e", 0.6684, 0.25, 0.6138]], "relaxed_in": "r²SCAN", "starting_structure": "a measured one from the Crystallography Open Database"}, "ground_state": {"method": "r²SCAN", "program": "dft", "energy_above_hull_meV_per_atom": 579, "magnetic_order": "none"}, "notes_on_the_results": {"on_the_method": {"known_error": "We have no test on bands as narrow as its electrons', whose masses depend strongly on the functional, and whose real carriers often hop as small polarons, while in our tests the holes' masses of nine semiconductors were 13% off HSE06's."}}, "run_times": {"this_property": ["r²SCAN single point with band energies, 5 runs (22 atoms, 48 k-points): from 6 s (bands at 184 k-points) to 12 s (bands at 320 k-points) on 16 vCPUs (AMD EPYC), summing to 49 s.", "BoltzTraP2, band interpolation and Boltzmann transport (22 atoms, 4 bands, 524 irreducible k-points): 6 s on 4 vCPUs (Intel Xeon).", "Together these used 13 vCPU-minutes."]}}